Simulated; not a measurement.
{"formula": "MgGa2SiN4", "space_group": "I-42m", "property": "point defect", "of": {"defect": "Ga on Mg's site"}, "method": {"name": "r²SCAN supercell at one k-point, searched from several starting structures in PBEsol, relaxed in VASP, given its energies by single points in our DFT code, corrected for its size, and set against HSE06's band edges", "program": "VASP 6.6.1 for the supercells' structures, with our DFT code for their energies, our DFT code for the band edges and the permittivity, and pydefect 0.10.1 for the correction", "known_error": "This sort of defect wasn't checked systematically, but donors' levels deeper than 0.1 eV were 0.4 eV from measured ones on average, and anion vacancies' 0.6 eV; formation energies were 0.5 eV off for Schottky and Frenkel pairs, nearly all in halides, and a like calculation of neutral oxygen vacancies was 0.8 eV off. All those tests but the oxygen vacancies' had VASP's energies for the supercells, and not our DFT code's. The cells weren't relaxed again in our DFT code, which would usually change the energies only slightly."}, "notes": ["Charges from +1 to −1 were calculated, in a supercell of 80 atoms whose images lie 9.6 Å apart. There, at one mean-value k-point, away from Γ, VASP relaxed ten defect structures with PBEsol, and then, with r²SCAN, the best at each charge that the defect held. A relaxation stops, often at its first step in the second functional, once it is predicted to gain under 4 meV more in the first or 8 meV in the second, and that gain is counted. One that runs out of steps may have up to 50 meV left. The size correction (after Kumagai and Oba) uses a static permittivity of 8.8 to 9.5 by axis.", "The remaining notes are on the crystal's structure and ground state.", "The gap in r²SCAN is typically 20 to 30% too narrow, by our tests."], "caution": "Some of these results are doubtful; see the notes after them.", "values": {"host_band_gap_eV": 4.19, "stable_charges": [1, 0], "transition_levels": [{"charges": "+1/0", "above_valence_band_eV": 4.15, "below_conduction_band_eV": 0.05, "kind": "shallow donor"}], "formation_energy_with_fermi_level_at_valence_band_top_eV": {"+1": -2.83, "0": 1.32}, "formation_energy_with_fermi_level_in_mid_gap_eV": -0.73, "growth_for_these_energies": {"favours_the_defect": "most", "chemical_potentials_from_elements_at_0_K_eV": {"Ga": 0.0, "Mg": -1.61}, "in_equilibrium_with": ["the phases into which the crystal would decompose, in its place", "elemental Ga", "solid GaN from the Materials Project", "solid MgSiN₂ from the Materials Project", "solid Si₃N₄ from the Materials Project"]}, "opposite_growth": {"chemical_potentials_from_elements_at_0_K_eV": {"Ga": -0.28, "Mg": -0.85}, "in_equilibrium_with": ["the phases into which the crystal would decompose, in its place", "N₂ gas at 1000 K and 1 bar", "solid GaN from the Materials Project", "solid Mg₃N₂ from the Materials Project"], "adds_to_formation_energy_eV": 1.04}}, "structure": {"cell": {"a": 4.538, "c": 8.505}, "sites": [["Mg", "2a", 0, 0, 0], ["Ga", "4d", 0, 0.5, 0.25], ["Si", "2b", 0, 0, 0.5], ["N", "8i", 0.2211, 0.2211, 0.3793]], "relaxed_in": "r²SCAN", "starting_structure": "a calculated one from the Alexandria database"}, "ground_state": {"method": "r²SCAN", "program": "our DFT code", "energy_above_hull_meV_per_atom": 29, "magnetic_order": "none"}, "notes_on_the_results": {"notes": ["Aligned by the mean electrostatic potential, HSE06's valence-band top lies 0.64 eV below r²SCAN's, and its conduction-band bottom 0.23 eV above r²SCAN's, whose gap is 3.32 eV with the supercell's settings. Unless it is said below, a deep level stays put while those edges move, so its depth changes by that edge's shift.", "The formation energies and levels are from single points in our DFT code with r²SCAN, at the same k-point, on the structures that VASP relaxed: the perfect cell's and the defect's at charges of +1 and −1. The elements' energies are our DFT code's too, as the chemical potentials are. The structures, the spins, the orbitals that decide which states count and the band masses are VASP's. So are r²SCAN's own gap and band edges above.", "The level (+1/0) is shallow: no deeper state of its electron was found by a search that began in PBEsol, and a hydrogen-like model with a calculated band mass of 0.28 free-electron masses binds it by roughly 0.047 eV.", "At a charge of +1, it has 4 N at 1.98 Å, where Mg had 4 N at 2.06 Å.", "These energies put the crystal 29 meV per atom above its competing phases of other formulas, which is within the functional's error, so it is taken as level with them, which narrows the chemical potentials' range or fixes them.", "At a charge of −1 the extra electrons spread widely from each of the search's usual starting structures that settled in PBEsol, whose conduction band lies too low. So three distorted starting structures were relaxed again at a k-point where that band lies 0.91 eV higher. The lowest structure that kept those electrons localised was relaxed in r²SCAN at the usual k-point, and kept them there too.", "With the Fermi level at the valence-band top, the formation energy is 6.56 eV at a charge of −1. By these runs that charge is never stable, and in a larger cell the defect may not keep it.", "N₂ is taken as no richer than at 1000 K and 1 bar, and all else is at 0 K. With the Fermi level less than 2.83 eV above the valence-band top its energy is below zero, so it would form until it had pushed the Fermi level back.", "Only the nearest neighbours are listed, so longer bonds may be left out. HSE06 often makes so wide a gap too narrow, by a few tenths of an eV or, in the widest, by over 2 eV, so levels may lie further from one edge or both than is given, and one just inside the true gap may be missed. The edges' error also passes into the formation energies of charged states, and of those with a shallow or localised carrier."]}, "run_times": {"this_property": ["Our DFT code, r²SCAN single point, 4 runs: from 7 s (8 atoms, 5×5×5 k-mesh) to 23 s (80 atoms, 1 k-point, charged cell) on 4 vCPUs, summing to 61 s.", "Our DFT code, HSE06 single point with band energies (8 atoms, 75 k-points, bands at 3 k-points): 24 s on 16 vCPUs (AMD EPYC).", "Our DFT code, r²SCAN single point with band energies (8 atoms, 245 k-points, bands at 4 k-points): 8 s on 4 vCPUs (AMD EPYC).", "Our DFT code, r²SCAN DFPT Γ-point phonons, permittivity and Born charges with their ground state (8 atoms, 5×5×5 k-mesh, further k-points of its own for the field's response): 4 s on one H100 GPU.", "pydefect, finite-size charge corrections, 10 runs: 2 to 3 s each on 4 vCPUs (Intel Xeon), summing to 22 s.", "Its runs, timed or not, include those on the perfect crystal, and any on an element, but not those behind its hull of competing phases."]}}